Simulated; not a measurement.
{"series": "Crystals of M2(C8H17N2)4 (C8H17N2 is CC[N-]C(C)=NC(C)(C)C)", "what_changes": "the metal M, or the crystal's form", "about": "These values are gathered from the members' own records, and the series may have further members that aren't given here. A pair of members is compared in the methods that have both. The methods disagree on it if two put it in opposite orders, each by more than any stated margin, and it's otherwise too close to tell if one is within that margin. Signs are counted likewise. A percentage is null where the mean size is within the margin. Agreement between methods doesn't show that they're right.", "quantities": [{"quantity": "the static energy of sublimation, in kJ/mol", "methods_and_checks": ["Plane-wave PAW DFT in VASP 6.6.1, at 520 eV, without spin–orbit coupling. rev-vdW-DF2 relaxed the crystal, with its cell and in its starting symmetry unless a mode at Γ proved clearly unstable, and the free molecule. r²SCAN-D4, r²SCAN+rVV10 and, in all but the dearest crystals, PBE0-D4 are single points on those structures. The compound is taken to stay this crystal and to evaporate whole: melting, other crystal forms, the loss of a ligand and decomposition weren't calculated, so a value doesn't show that it can be sublimed. In a check against measurements, rev-vdW-DF2 met our marks for enthalpies and temperatures, but missed our mark for changes between like compounds. They're mostly halides, carbonyls, cyclopentadienyls and β-diketonates, with no amide or alkoxide. Some vibrations, single points and gases' shapes were redone after its first scores. On 69 measured crystals the enthalpy's mean error was 13% in rev-vdW-DF2, 13% in r²SCAN-D4, 19% in r²SCAN+rVV10 and 11% in PBE0-D4, with biases of +8%, +3%, +17% and +3%. Part of that is the measurements', as two of one compound differ by 13% on average, in the 39 that have several. In rev-vdW-DF2 the change between 92 like pairs was off by 14 kJ/mol (81% of its mean size), with the right sign in 40 of the 53 changes of 10 kJ/mol or more. On 29, the kelvins at which a measured pressure is reached were off by 8%, 12%, 8% and 12%, in that order of methods, and the pressures by a mean 1.0, 1.6, 1.0 and 1.7 powers of ten. For the 16 metal-organics, hypothetical packings included, log10 of the calculated pressure over the measured one averaged +1.2, +1.9, +0.1 and +2.4, and 9 M(acac)3's entropies of sublimation were 12 to 20% too high, which r²SCAN+rVV10's high enthalpies offset. Hypothetical packings were off by 24% in 25 enthalpies and 15% in 6 temperatures, in rev-vdW-DF2. The worst temperature, ZrBr4's, was off by -44%."], "members": [{"member": "Mg2(C8H17N2)4 in P2_1/c, COD 4320670", "rev-vdW-DF2": 174.3, "r²SCAN-D4": 148.2, "r²SCAN+rVV10": 179.9, "PBE0-D4": 133.5}, {"member": "Co2(C8H17N2)4 in P2_1/c, COD 7003869", "rev-vdW-DF2": 177.6, "r²SCAN-D4": 163.4, "r²SCAN+rVV10": 196.5, "PBE0-D4": 156.0}], "agreement": {"margin": 2.0, "all methods": {"on_each_member's_sign": {"agree": 2, "disagree": 0}, "on_each_pair's_order": {"agree": 1, "disagree": 0}}, "r²SCAN-D4 against rev-vdW-DF2": {"on_each_member's_sign": {"agree": 2, "disagree": 0}, "on_each_pair's_order": {"agree": 1, "disagree": 0}, "mean_difference": -20.2, "mean_absolute_difference_as_percent_of_the_mean_size": 11.5, "mean_absolute_difference_in_changes_between_members_as_percent_of_their_mean_size": 360.6}, "r²SCAN+rVV10 against rev-vdW-DF2": {"on_each_member's_sign": {"agree": 2, "disagree": 0}, "on_each_pair's_order": {"agree": 1, "disagree": 0}, "mean_difference": 12.2, "mean_absolute_difference_as_percent_of_the_mean_size": 7.0, "mean_absolute_difference_in_changes_between_members_as_percent_of_their_mean_size": 403.0}, "PBE0-D4 against rev-vdW-DF2": {"on_each_member's_sign": {"agree": 2, "disagree": 0}, "on_each_pair's_order": {"agree": 1, "disagree": 0}, "mean_difference": -31.2, "mean_absolute_difference_as_percent_of_the_mean_size": 17.7, "mean_absolute_difference_in_changes_between_members_as_percent_of_their_mean_size": 581.8}}}]}